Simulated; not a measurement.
{"formula": "C22H28N4O6", "space_group": "P-1", "property": "Bader charges", "method": {"name": "r²SCAN+rVV10, with Bader's analysis of the density", "program": "our DFT code", "known_error": "In our tests on over 100 crystals, our DFT code's and VASP's mean charges of an element differed by 0.01 e in the median, and by about 0.3 e at most, in perchlorates, where our DFT code's match a calculation with all the electrons."}, "notes": ["Sites are numbered by element in the order of the structure's list, and are given only where an element's atoms differ by 0.05 e or more.", "A Bader charge is not an oxidation state: in a salt it's usually smaller, and in an alloy it also counts how the atoms share the space.", "Our own script averages the atoms' charges, and gives any maximum of the density on a bond between two like atoms of a non-metal or metalloid to those atoms.", "The remaining notes are on the crystal's structure and ground state.", "In a crystal of molecules, the gap in r²SCAN+rVV10 was typically 35 to 45% narrower than by G₀W₀ in our tests."], "values": {"mean_charges_e": {"C": 0.42, "H": 0.13, "O": -1.25, "N": -1.32}, "charges_of_unlike_sites_e": {"C1": -0.03, "C2": 1.53, "C3": 0.55, "C4": -0.02, "C5": 0.36, "C6": 0.52, "C7": -0.02, "C8": 1.66, "C9": 0.0, "C10": 0.03, "C11": 0.02, "H1": 0.04, "H2": 0.63, "H3": 0.05, "H4": -0.01, "H5": 0.05, "H6": 0.07, "H7": 0.1, "H8": 0.49, "H9": 0.11, "H10": 0.15, "H11": 0.08, "H12": -0.01, "H13": -0.01, "H14": 0.03}, "mean_basin_volumes_Å3": {"C": 8.4, "H": 5.5, "O": 17.8, "N": 14.0}}, "structure": {"cell": {"a": 5.126, "b": 10.817, "c": 10.761, "alpha": 120.15, "beta": 92.78, "gamma": 100.07}, "sites": [["C", "2i", 0.0374, 0.453, 0.2668], ["C", "2i", 0.0553, 0.3412, 0.3075], ["C", "2i", 0.1234, 0.3478, 0.7209], ["C", "2i", 0.1375, 0.4534, 0.6827], ["C", "2i", 0.1738, 0.8407, 0.6417], ["C", "2i", 0.2106, 0.5743, 0.144], ["C", "2i", 0.2129, 0.4662, 0.177], ["C", "2i", 0.3156, 0.8721, 0.0604], ["C", "2i", 0.3704, 0.9948, 0.0299], ["C", "2i", 0.3932, 0.9882, 0.5419], ["C", "2i", 0.4005, 0.8597, 0.563], ["H", "2i", 0.02, 0.1826, 0.4218], ["H", "2i", 0.0821, 0.7938, 0.1526], ["H", "2i", 0.1859, 0.9437, 0.7447], ["H", "2i", 0.1949, 0.9709, 0.4846], ["H", "2i", 0.1988, 0.9769, 0.9533], ["H", "2i", 0.2523, 0.2707, 0.6815], ["H", "2i", 0.2782, 0.4588, 0.6125], ["H", "2i", 0.3485, 0.6976, 0.6842], ["H", "2i", 0.343, 0.5907, 0.0751], ["H", "2i", 0.346, 0.392, 0.1331], ["H", "2i", 0.3652, 0.0977, 0.1286], ["H", "2i", 0.3816, 0.7582, 0.4577], ["H", "2i", 0.4186, 0.0881, 0.6496], ["H", "2i", 0.4065, 0.1204, 0.3742], ["O", "2i", 0.1122, 0.8785, 0.1331], ["O", "2i", 0.2735, 0.31, 0.318], ["O", "2i", 0.4423, 0.7767, 0.0219], ["N", "2i", 0.0476, 0.6671, 0.1952], ["N", "2i", 0.1708, 0.7216, 0.6688]], "relaxed_in": "r²SCAN+rVV10", "starting_structure": "a measured one from the Crystallography Open Database"}, "ground_state": {"method": "r²SCAN+rVV10", "program": "our DFT code", "energy_above_hull_meV_per_atom": 146, "magnetic_order": "none"}, "notes_on_the_results": {"notes": ["The remaining notes are on the crystal's structure and ground state.", "Its volume ends 5% smaller than in the measured structure from which it began. The calculation leaves out thermal and zero-point expansion."]}, "run_times": {"this_property": ["Our DFT code, r²SCAN+rVV10 single point with Bader charges (60 atoms, 96 k-points): 31 s on 16 vCPUs (AMD EPYC)."]}}